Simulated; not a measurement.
{"subject": "A step of wet etching: the Si–F bond of Si(OH)₃–F, attacked in water by water, with 2 further water molecules", "context": "The molecule can be a dissolved product of etching. The etchant is met in rinses and every aqueous bath. Clusters and etchants are crossed systematically, so this needn't be a workable etch, and one step's rate isn't a film's etch rate.", "cluster_smiles": "O[Si:1](O)(O)[F:2]", "etchant_smiles": "[OH2:3]", "numbered_atoms": "1 is the centre, 2 leaves it, and 3 or an atom like it attacks. Protons on N, O, S and halogens are free to move, so the names are of the starting forms.", "total_charge": 0, "method": {"search": "A learned potential (OrbMol-v2), with a correction for the solvent that we fitted to DFT, searched at random for the complexes, intermediates and saddles, with protons passing directly or by way of the other molecules. It kept only paths on which the named etchant breaks the named bond, though a water may bind the centre too, and which leave the cluster's other bonds whole. So an attack by another of the molecules, on another bond or on a capping group may be faster. Most of that search ran on a quicker network that we taught to copy the potential, which then refined the lowest. All structures are closed shells, so no path by way of radicals, or of the solid's own electrons and holes, was searched.", "structures_and_vibrations": "B3LYP-D4 in PySCF, in a C-PCM continuum of water with SMD's radii (but at least 2 Å for metals), then converged the lowest candidates, followed each saddle downhill to both its ends by relaxations in short steps, and gave the vibrations, by differences of its forces. Its basis is def2-SVP on H to F, and def2-TZVP on heavier atoms without the main groups' f functions, with diffuse functions on N, chalcogens and halogens. Every structure, vibration and energy here is from DFT or beyond. ", "energies": "Final energies are single points by PySCF, in the def2-TZVPD basis with density fitting, in SMD's continuum of water at 25 °C, with SMD18's radii for Br and I and at least 2 Å for each metal. Elements past Kr have def2's scalar-relativistic core potentials, and there is no other relativity, no spin–orbit coupling and no counterpoise correction. The second continuum is C-PCM, with 1.2 times the van der Waals radii (1.32 Å for H, and at least 2.4 Å for metals) and no surface tensions. The values in a vacuum are on the same structures. There most ions with two or more negative charges don't bind their last electrons, which only the basis holds in. CCSD(T) is a composite estimate of its basis limit in a vacuum, with ωB97M-V's solvation energy added: Hartree–Fock in quadruple zeta, MP2's correlation extrapolated from triple and quadruple zeta (both by PySCF), and Psi4's DLPNO-CCSD(T) less its local MP2 in triple zeta, with its normal cut-offs, but for a tight one on pairs and looser ones on triples. The bases are jun-cc-pV(n+d)Z for H, B to F and Al to Cl, cc-pwCVnZ for the d block, and aug-cc-pwCVnZ less its highest diffuse shell for the heavier p block, with core potentials from Cu on. The d block's outer cores and the heavier p block's d shells are correlated, and other cores are frozen. On 14 small reactions of ours, the local approximation was 0.014 eV (0.6% of their mean size) from canonical CCSD(T) on average, and at most 0.04 eV (3%), and bound every complex a little too weakly.", "charges_and_bond_orders": "Charges, Wiberg's bond orders (both in intrinsic atomic orbitals) and frontier levels are ωB97M-V's in SMD. Atoms are numbered by their lines in that point's own structure, and angles are in degrees.", "free_energies": "A free energy adds to each method's energy the zero-point and thermal terms of a rigid rotor and harmonic oscillator, with Grimme's free-rotor entropy for soft modes, at 1 mol/L. Each state is the lowest arrangement that was found for it, with no symmetry number or entropy of conformers, so values are for one bond. Changes of conformer and of hydrogen bonds, the moves of protons away from an intermediate's centre or within the reactants' and products' complexes, and a metal's uptake of water are all taken to be fast.", "barriers_and_rates": "The barrier is the largest rise in free energy along the path, from the separate reactants, their complex, or any intermediate that is reached before that rise's top. B3LYP-D4, with estimated thermal terms, judges which minima off the path are so reached. But where such a minimum seemed deep enough to raise the barrier, and its way in lay within about 30 kJ/mol of that top, ωB97M-V at 25 °C settles it for all methods. Every method's barrier is along the path that is lowest by ωB97M-V, which needn't be its own lowest. Rates are Eyring's, with no tunnelling or recrossing. The continuum is that of pure water at 25 °C at every temperature, which is a rough stand-in for a hot or concentrated bath, and its own entropy is counted in the energy. Bringing molecules together costs a gas's entropy here, so a barrier from the separate reactants probably grows too fast with temperature, by roughly 15 kJ/mol in 100 K, and these rates give no reliable activation energy."}, "known_errors": "These calculations missed their check against measurements, in every method. On 31 measured rates of molecules in water, ωB97M-V's barriers are 13 kJ/mol (17%) off on average, which is over a hundredfold in rate. It orders 49 of 53 clearly different pairs of molecules' rates rightly, but its differences are about as far off as the measured ones are large. Against 19 etch rates of Si, Ge and their compounds, each taken as one site's barrier, it's 27 kJ/mol (30%) off, and orders only 16 of 21 clear pairs rightly, so it doesn't predict selectivities. Its 22 activation energies are 30 kJ/mol (51%) too low on average. No molecule tested an oxidation, fluoride's attack on Si, or any bond of Si or Ge but Si–O, and nothing tested HfO₂, ZrO₂, a low-k film or any III–V compound but AlN. In our own tests, three new searches in place of the one, with an earlier and less thorough way of following them up, moved 102 barriers by 4 kJ/mol (6%) on average, 13 of them by over 10, and by at most 26. Converging and vibrating the structures again in a triple-zeta basis on every atom moved 21 smaller cases' barriers by 1.2 kJ/mol (1.4%) on average, and by at most 4. The forces leave out the grid's response. Adding it, on a finer grid, moved 34 structures' free energies by 0.3 kJ/mol on average (0.4% of a typical barrier), and by at most 3.", "separate_reactants": {"about": "The zero of every level is the cluster alone at 1 mol/L, and the etchant together with its waters at 18.4 mol/L, which is pure water's 55.3 shared among such clusters, each in the continuum.", "cluster": {"centre": "Si2", "centre's_charge": 2.03, "centre's_neighbours": [{"atoms": "Si2–F5", "group": "F, which leaves", "length_ang": 1.612, "bond_order": 0.62, "charge": -0.59, "hydrogen_bonds_accepted": 0}, {"atoms": "Si2–O1", "group": "OH", "length_ang": 1.621, "bond_order": 0.77, "charge": -0.91, "hydrogen_bonds_accepted": 0, "angle_from_the_leaving_atom": 109}, {"atoms": "Si2–O3", "group": "OH", "length_ang": 1.624, "bond_order": 0.77, "charge": -0.92, "hydrogen_bonds_accepted": 0, "angle_from_the_leaving_atom": 107}, {"atoms": "Si2–O4", "group": "OH", "length_ang": 1.617, "bond_order": 0.77, "charge": -0.91, "hydrogen_bonds_accepted": 0, "angle_from_the_leaving_atom": 111}], "highest_filled_eV": -11.903, "lowest_empty_eV": 0.567}, "etchant_with_its_waters": {"molecules": "3 H₂O", "highest_filled_eV": -11.383}}, "mechanism": "associative: the centre takes a new group, and the bond breaks afterwards", "lowest_path_found": [{"point": "the reactants' complex", "molecules": "SiH₃O₃F + 3 H₂O", "free_energy_at_25_C_kJ_per_mol": {"ωB97M-V": 9.1, "PBE0-D3(BJ)": 4.0, "r²SCAN-D4": 2.2, "LC-ωPBE-D3(BJ)": 12.7, "CCSD(T)": 10.4, "ωB97M-V in C-PCM": 7.5}, "energy_without_thermal_terms_by_ωB97M-V_kJ_per_mol": -48.4, "centre": "Si2", "centre's_charge": 2.0, "centre's_neighbours": [{"atoms": "Si2–F5", "group": "F, which leaves", "length_ang": 1.606, "bond_order": 0.62, "charge": -0.59, "hydrogen_bonds_accepted": 0}, {"atoms": "Si2–O1", "group": "OH", "length_ang": 1.624, "bond_order": 0.78, "charge": -0.95, "hydrogen_bonds_accepted": 0, "angle_from_the_leaving_atom": 105}, {"atoms": "Si2–O3", "group": "OH", "length_ang": 1.626, "bond_order": 0.77, "charge": -0.94, "hydrogen_bonds_accepted": 0, "angle_from_the_leaving_atom": 105}, {"atoms": "Si2–O4", "group": "OH", "length_ang": 1.628, "bond_order": 0.77, "charge": -0.94, "hydrogen_bonds_accepted": 0, "angle_from_the_leaving_atom": 106}]}, {"point": "saddle 1", "what": "Between the two ends of its descents, Si2–O8 forms.", "unstable_mode_per_cm": "150i", "that_mode_mostly_changes": ["Si2–O8"], "free_energy_at_25_C_kJ_per_mol": {"ωB97M-V": 37.6, "PBE0-D3(BJ)": 38.8, "r²SCAN-D4": 33.0, "LC-ωPBE-D3(BJ)": 42.3, "CCSD(T)": 43.7, "ωB97M-V in C-PCM": 38.6}, "energy_without_thermal_terms_by_ωB97M-V_kJ_per_mol": -24.1, "centre": "Si2", "centre's_charge": 1.96, "centre's_neighbours": [{"atoms": "Si2–F5", "group": "F, which leaves", "length_ang": 1.645, "bond_order": 0.56, "charge": -0.62, "hydrogen_bonds_accepted": 0}, {"atoms": "Si2–O1", "group": "OH", "length_ang": 1.639, "bond_order": 0.75, "charge": -0.91, "hydrogen_bonds_accepted": 0, "angle_from_the_leaving_atom": 97}, {"atoms": "Si2–O3", "group": "OH", "length_ang": 1.641, "bond_order": 0.75, "charge": -0.91, "hydrogen_bonds_accepted": 0, "angle_from_the_leaving_atom": 96}, {"atoms": "Si2–O4", "group": "OH", "length_ang": 1.658, "bond_order": 0.7, "charge": -0.89, "hydrogen_bonds_accepted": 1, "angle_from_the_leaving_atom": 98}, {"atoms": "Si2–O8", "group": "OH₂", "length_ang": 2.257, "bond_order": 0.22, "charge": -0.75, "hydrogen_bonds_accepted": 0, "angle_from_the_leaving_atom": 179}]}, {"point": "intermediate 1", "what": "an adduct", "molecules": "SiH₅O₄F + 2 H₂O", "free_energy_at_25_C_kJ_per_mol": {"ωB97M-V": 36.8, "PBE0-D3(BJ)": 36.2, "r²SCAN-D4": 30.2, "LC-ωPBE-D3(BJ)": 38.4, "CCSD(T)": 43.6, "ωB97M-V in C-PCM": 37.7}, "energy_without_thermal_terms_by_ωB97M-V_kJ_per_mol": -32.0, "centre": "Si2", "centre's_charge": 1.94, "centre's_neighbours": [{"atoms": "Si2–F5", "group": "F, which leaves", "length_ang": 1.7, "bond_order": 0.52, "charge": -0.64, "hydrogen_bonds_accepted": 0}, {"atoms": "Si2–O1", "group": "OH", "length_ang": 1.661, "bond_order": 0.72, "charge": -0.92, "hydrogen_bonds_accepted": 0, "angle_from_the_leaving_atom": 94}, {"atoms": "Si2–O3", "group": "OH", "length_ang": 1.676, "bond_order": 0.68, "charge": -0.89, "hydrogen_bonds_accepted": 1, "angle_from_the_leaving_atom": 94}, {"atoms": "Si2–O4", "group": "OH", "length_ang": 1.66, "bond_order": 0.72, "charge": -0.92, "hydrogen_bonds_accepted": 0, "angle_from_the_leaving_atom": 94}, {"atoms": "Si2–O6", "group": "OH₂", "length_ang": 1.896, "bond_order": 0.38, "charge": -0.71, "hydrogen_bonds_accepted": 0, "angle_from_the_leaving_atom": 178}]}, {"point": "saddle 2", "what": "Between the two ends of its descents, H15 moves from O7 to O6 and H16 moves from O8 to O7.", "unstable_mode_per_cm": "491i", "that_mode_mostly_changes": ["O7–H15", "O6–H15"], "free_energy_at_25_C_kJ_per_mol": {"ωB97M-V": 63.9, "PBE0-D3(BJ)": 56.2, "r²SCAN-D4": 46.9, "LC-ωPBE-D3(BJ)": 60.9, "CCSD(T)": 75.9, "ωB97M-V in C-PCM": 71.2}, "energy_without_thermal_terms_by_ωB97M-V_kJ_per_mol": 0.6, "note": "By ωB97M-V, with the thermal terms, it lies under a neighbouring minimum, and so is no barrier from that side.", "centre": "Si2", "centre's_charge": 1.92, "centre's_neighbours": [{"atoms": "Si2–F5", "group": "F, which leaves", "length_ang": 1.733, "bond_order": 0.48, "charge": -0.66, "hydrogen_bonds_accepted": 0}, {"atoms": "Si2–O1", "group": "OH", "length_ang": 1.678, "bond_order": 0.69, "charge": -0.93, "hydrogen_bonds_accepted": 0, "angle_from_the_leaving_atom": 88}, {"atoms": "Si2–O3", "group": "OH", "length_ang": 1.68, "bond_order": 0.7, "charge": -0.93, "hydrogen_bonds_accepted": 0, "angle_from_the_leaving_atom": 90}, {"atoms": "Si2–O4", "group": "OH", "length_ang": 1.709, "bond_order": 0.62, "charge": -0.86, "hydrogen_bonds_accepted": 1, "angle_from_the_leaving_atom": 89}, {"atoms": "Si2–O8", "group": "OH", "length_ang": 1.767, "bond_order": 0.54, "charge": -0.89, "hydrogen_bonds_accepted": 1, "angle_from_the_leaving_atom": 179}], "other_changing_bonds": [{"atoms": "O6–H15", "length_ang": 1.167, "bond_order": 0.46}, {"atoms": "O7–H15", "length_ang": 1.256, "bond_order": 0.38}, {"atoms": "O7–H16", "length_ang": 1.027, "bond_order": 0.66}, {"atoms": "O8–H16", "length_ang": 1.544, "bond_order": 0.18}]}, {"point": "intermediate 2", "what": "an adduct", "molecules": "SiH₄O₄F⁻ + H₃O⁺ + H₂O", "free_energy_at_25_C_kJ_per_mol": {"ωB97M-V": 65.8, "PBE0-D3(BJ)": 59.9, "r²SCAN-D4": 51.0, "LC-ωPBE-D3(BJ)": 63.9, "CCSD(T)": 77.6, "ωB97M-V in C-PCM": 73.3}, "energy_without_thermal_terms_by_ωB97M-V_kJ_per_mol": -1.5, "centre": "Si2", "centre's_charge": 1.92, "centre's_neighbours": [{"atoms": "Si2–F5", "group": "F, which leaves", "length_ang": 1.753, "bond_order": 0.47, "charge": -0.67, "hydrogen_bonds_accepted": 0}, {"atoms": "Si2–O1", "group": "OH", "length_ang": 1.679, "bond_order": 0.7, "charge": -0.93, "hydrogen_bonds_accepted": 0, "angle_from_the_leaving_atom": 90}, {"atoms": "Si2–O3", "group": "OH", "length_ang": 1.716, "bond_order": 0.61, "charge": -0.85, "hydrogen_bonds_accepted": 1, "angle_from_the_leaving_atom": 88}, {"atoms": "Si2–O4", "group": "OH", "length_ang": 1.676, "bond_order": 0.7, "charge": -0.93, "hydrogen_bonds_accepted": 0, "angle_from_the_leaving_atom": 90}, {"atoms": "Si2–O6", "group": "OH", "length_ang": 1.743, "bond_order": 0.56, "charge": -0.9, "hydrogen_bonds_accepted": 1, "angle_from_the_leaving_atom": 178}]}, {"point": "saddle 3", "what": "Between the two ends of its descents, Si2–F5 breaks, H13 moves from O6 to O7 and H15 moves from O7 to F5.", "unstable_mode_per_cm": "192i", "that_mode_mostly_changes": ["Si2–F5", "F5–H15"], "free_energy_at_25_C_kJ_per_mol": {"ωB97M-V": 78.1, "PBE0-D3(BJ)": 74.9, "r²SCAN-D4": 66.4, "LC-ωPBE-D3(BJ)": 78.7, "CCSD(T)": 91.5, "ωB97M-V in C-PCM": 87.1}, "energy_without_thermal_terms_by_ωB97M-V_kJ_per_mol": 16.5, "centre": "Si2", "centre's_charge": 1.92, "centre's_neighbours": [{"atoms": "Si2–F5", "group": "F, which leaves", "length_ang": 2.12, "bond_order": 0.24, "charge": -0.62, "hydrogen_bonds_accepted": 1}, {"atoms": "Si2–O1", "group": "OH", "length_ang": 1.656, "bond_order": 0.73, "charge": -0.92, "hydrogen_bonds_accepted": 0, "angle_from_the_leaving_atom": 81}, {"atoms": "Si2–O3", "group": "OH", "length_ang": 1.683, "bond_order": 0.66, "charge": -0.95, "hydrogen_bonds_accepted": 0, "angle_from_the_leaving_atom": 178}, {"atoms": "Si2–O4", "group": "OH", "length_ang": 1.656, "bond_order": 0.73, "charge": -0.92, "hydrogen_bonds_accepted": 0, "angle_from_the_leaving_atom": 83}, {"atoms": "Si2–O8", "group": "OH", "length_ang": 1.671, "bond_order": 0.67, "charge": -0.88, "hydrogen_bonds_accepted": 1, "angle_from_the_leaving_atom": 82}], "other_changing_bonds": [{"atoms": "F5–H15", "length_ang": 1.304, "bond_order": 0.27}, {"atoms": "O6–H13", "length_ang": 1.496, "bond_order": 0.21}, {"atoms": "O7–H13", "length_ang": 1.041, "bond_order": 0.62}, {"atoms": "O7–H15", "length_ang": 1.085, "bond_order": 0.55}]}, {"point": "the products' complex", "molecules": "SiH₄O₄ + HF + 2 H₂O", "free_energy_at_25_C_kJ_per_mol": {"ωB97M-V": 36.8, "PBE0-D3(BJ)": 29.1, "r²SCAN-D4": 27.5, "LC-ωPBE-D3(BJ)": 36.2, "CCSD(T)": 43.8, "ωB97M-V in C-PCM": 36.9}, "energy_without_thermal_terms_by_ωB97M-V_kJ_per_mol": -20.7, "centre": "Si2", "centre's_charge": 1.95, "centre's_neighbours": [{"atoms": "Si2–F5", "group": "FH, which leaves", "length_ang": 3.669, "bond_order": 0, "charge": -0.57, "hydrogen_bonds_accepted": 1}, {"atoms": "Si2–O1", "group": "OH", "length_ang": 1.632, "bond_order": 0.76, "charge": -0.93, "hydrogen_bonds_accepted": 0}, {"atoms": "Si2–O3", "group": "OH", "length_ang": 1.632, "bond_order": 0.76, "charge": -0.91, "hydrogen_bonds_accepted": 0}, {"atoms": "Si2–O4", "group": "OH", "length_ang": 1.624, "bond_order": 0.77, "charge": -0.94, "hydrogen_bonds_accepted": 0}, {"atoms": "Si2–O7", "group": "OH", "length_ang": 1.654, "bond_order": 0.7, "charge": -0.9, "hydrogen_bonds_accepted": 1}]}], "barrier": {"at_25_C_kJ_per_mol": {"ωB97M-V": 78.1, "PBE0-D3(BJ)": 74.9, "r²SCAN-D4": 66.4, "LC-ωPBE-D3(BJ)": 78.7, "CCSD(T)": 91.5, "ωB97M-V in C-PCM": 87.1}, "range_over_the_methods_kJ_per_mol": 25.1, "that_range_as_percent_of_ωB97M-V's_barrier": 32, "by_ωB97M-V_it_runs": "from the separate reactants to saddle 3", "its_parts_by_ωB97M-V_kJ_per_mol": {"energy_in_a_vacuum": 13.0, "the_continuum": 3.5, "zero_point_energy": 12.0, "thermal_enthalpy": -8.1, "minus_T_times_entropy": 57.6}, "the_same_rise_by_the_structures'_B3LYP-D4_kJ_per_mol": 75.1}, "rates": [{"celsius": 25, "barrier_by_ωB97M-V_kJ_per_mol": 78.1, "log10_of_the_rate_per_second_in_pure_water": {"ωB97M-V": -0.9, "PBE0-D3(BJ)": -0.3, "r²SCAN-D4": 1.2, "LC-ωPBE-D3(BJ)": -1.0, "CCSD(T)": -3.2, "ωB97M-V in C-PCM": -2.5}}, {"celsius": 80, "barrier_by_ωB97M-V_kJ_per_mol": 88.7, "log10_of_the_rate_per_second_in_pure_water": {"ωB97M-V": -0.3, "PBE0-D3(BJ)": 0.2, "r²SCAN-D4": 1.5, "LC-ωPBE-D3(BJ)": -0.3, "CCSD(T)": -2.2, "ωB97M-V in C-PCM": -1.6}}, {"celsius": 160, "barrier_by_ωB97M-V_kJ_per_mol": 104.2, "log10_of_the_rate_per_second_in_pure_water": {"ωB97M-V": 0.4, "PBE0-D3(BJ)": 0.8, "r²SCAN-D4": 1.8, "LC-ωPBE-D3(BJ)": 0.3, "CCSD(T)": -1.2, "ωB97M-V in C-PCM": -0.7}}], "another_path": {"mechanism": "associative: the centre takes a new group, and the bond breaks afterwards", "points": ["the reactants' complex", "saddle 1", "intermediate 1", {"point": "saddle 4", "what": "Between the two ends of its descents, Si2–F5 breaks, H13 moves from O6 to O7 and H16 moves from O7 to F5.", "unstable_mode_per_cm": "184i", "that_mode_mostly_changes": ["Si2–F5", "F5–H16"], "free_energy_at_25_C_kJ_per_mol": {"ωB97M-V": 83.3, "PBE0-D3(BJ)": 82.3, "r²SCAN-D4": 74.4, "LC-ωPBE-D3(BJ)": 84.2, "CCSD(T)": 95.3, "ωB97M-V in C-PCM": 88.9}, "energy_without_thermal_terms_by_ωB97M-V_kJ_per_mol": 25.6, "centre": "Si2", "centre's_charge": 1.91, "centre's_neighbours": [{"atoms": "Si2–F5", "group": "F, which leaves", "length_ang": 2.102, "bond_order": 0.25, "charge": -0.64, "hydrogen_bonds_accepted": 1}, {"atoms": "Si2–O1", "group": "OH", "length_ang": 1.657, "bond_order": 0.73, "charge": -0.92, "hydrogen_bonds_accepted": 0, "angle_from_the_leaving_atom": 82}, {"atoms": "Si2–O3", "group": "OH", "length_ang": 1.654, "bond_order": 0.73, "charge": -0.92, "hydrogen_bonds_accepted": 0, "angle_from_the_leaving_atom": 82}, {"atoms": "Si2–O4", "group": "OH", "length_ang": 1.686, "bond_order": 0.66, "charge": -0.95, "hydrogen_bonds_accepted": 0, "angle_from_the_leaving_atom": 177}, {"atoms": "Si2–O6", "group": "OH", "length_ang": 1.679, "bond_order": 0.67, "charge": -0.89, "hydrogen_bonds_accepted": 1, "angle_from_the_leaving_atom": 82}], "other_changing_bonds": [{"atoms": "F5–H16", "length_ang": 1.368, "bond_order": 0.23}, {"atoms": "O7–H16", "length_ang": 1.058, "bond_order": 0.59}], "other_imaginary_modes_counted_as_real_per_cm": ["46i"]}, "the products' complex"], "barrier_at_25_C_kJ_per_mol": {"ωB97M-V": 83.3, "PBE0-D3(BJ)": 82.3, "r²SCAN-D4": 74.4, "LC-ωPBE-D3(BJ)": 84.2, "CCSD(T)": 95.3, "ωB97M-V in C-PCM": 88.9}}, "net_reaction": {"about": "That bond's reaction with the neutral reagent, between separate molecules in the continuum with no explicit water, each at 1 mol/L but for water, which is pure. Against eight measured equilibria, ωB97M-V's net reactions are 28 kJ/mol (109%) too favourable for the four in which HF replaces a borate's OH, and 6 (47%) off on average for the rest. Against the NBS tables (Wagman et al., J. Phys. Chem. Ref. Data 11, Suppl. 2, 1982), ωB97M-V in SMD hydrates a lone HF 14 kJ/mol (43%) too weakly, and a water 4 kJ/mol (16%) too strongly, which by itself makes the side with HF too high.", "smiles": "O + O[Si](O)(O)F >> F + O[Si](O)(O)O", "free_energy_at_25_C_kJ_per_mol": {"ωB97M-V": 34.2, "PBE0-D3(BJ)": 32.8, "r²SCAN-D4": 36.2, "LC-ωPBE-D3(BJ)": 33.0, "CCSD(T)": 35.1, "ωB97M-V in C-PCM": 31.8}, "energy_without_thermal_terms_by_ωB97M-V_kJ_per_mol": 40.0}, "starts_in_the_search": 9628, "series": ["Si–F, with OH or F on the centre, in which what changes is the number of F groups on the centre", "Si–F, with OH or OSiH₃ on the centre, in which what changes is the number of OSiH₃ groups on the centre", "Si(OH)₃–F with each etchant"], "structures_ang": {"the separate cluster": ["O -1.087 -1.129 0.441", "Si -0.142 0.113 -0.001", "O 1.451 -0.195 -0.054", "O -0.678 0.520 -1.471", "F -0.366 1.325 1.038", "H -0.945 -1.585 1.284", "H 1.980 -0.239 0.757", "H -0.212 1.190 -1.994"], "the reactants' complex": ["O 2.067 -0.850 0.808", "Si 1.798 -0.399 -0.728", "O 0.756 -1.367 -1.516", "O 1.427 1.180 -0.869", "F 3.201 -0.602 -1.483", "O -0.993 1.449 0.358", "O -1.871 -0.713 -1.118", "O 0.264 0.212 2.497", "H -2.396 -1.379 -0.644", "H -0.213 -1.194 -1.408", "H 0.567 1.459 -0.466", "H -1.556 2.238 0.385", "H -0.309 0.692 1.855", "H -1.492 0.766 -0.148", "H -2.366 -0.537 -1.935", "H -0.315 -0.445 2.914", "H 1.431 -0.510 1.498"], "saddle 1": ["O -0.395 -0.811 -1.768", "Si 1.080 -0.352 -1.223", "O 2.276 -1.463 -1.054", "O 1.153 1.026 -0.303", "F 1.622 0.276 -2.642", "O -2.031 -0.360 1.483", "O -1.245 2.113 0.658", "O 0.370 -1.240 0.728", "H -0.985 -1.306 -1.183", "H 2.198 -2.091 -0.322", "H 1.595 1.772 -0.740", "H -2.753 -0.686 0.925", "H -1.885 0.580 1.205", "H -1.055 2.722 1.388", "H -0.366 1.795 0.353", "H -0.540 -0.953 1.032", "H 0.961 -1.021 1.466"], "intermediate 1": ["O -1.784 0.552 -2.075", "Si -1.300 0.088 -0.555", "O -0.360 -1.292 -0.412", "O -1.417 1.102 0.755", "F -2.749 -0.733 -0.210", "O 0.286 1.053 -0.940", "O 1.781 -1.444 1.335", "O 2.093 1.199 0.880", "H -2.647 0.201 -2.338", "H -0.878 -2.096 -0.253", "H -2.176 0.918 1.327", "H 0.997 1.145 -0.207", "H 0.742 0.810 -1.762", "H 1.040 -1.468 0.684", "H 2.479 -1.995 0.948", "H 1.804 1.711 1.651", "H 2.090 0.249 1.171"], "saddle 2": ["O 1.124 -1.823 0.458", "Si 0.543 -1.004 -0.885", "O -0.189 -1.763 -2.193", "O 0.765 0.689 -0.958", "F 2.100 -1.209 -1.619", "O 0.125 2.281 0.957", "O -1.361 0.666 1.961", "O -1.033 -0.802 -0.111", "H 0.452 -1.965 1.140", "H 0.435 -2.011 -2.890", "H 1.606 0.940 -1.368", "H -0.369 3.049 0.622", "H 0.400 1.716 0.147", "H -0.970 0.253 2.748", "H -0.606 1.570 1.526", "H -1.274 -0.009 1.191", "H -1.748 -0.581 -0.725"], "intermediate 2": ["O -1.725 0.347 -2.154", "Si -1.241 0.167 -0.556", "O -0.374 -1.257 -0.149", "O -1.599 1.264 0.659", "F -2.719 -0.709 -0.207", "O 0.237 1.040 -0.858", "O 1.836 -1.296 1.033", "O 2.132 1.164 0.940", "H -2.567 -0.089 -2.351", "H -0.943 -2.001 0.104", "H -2.417 1.051 1.130", "H 1.382 1.249 0.269", "H 0.679 0.791 -1.682", "H 0.919 -1.337 0.516", "H 2.512 -1.737 0.487", "H 1.826 1.607 1.748", "H 2.063 -0.253 1.070"], "saddle 3": ["O -0.385 2.704 0.218", "Si 0.285 1.268 0.700", "O 0.709 1.702 2.269", "O 1.785 0.863 0.128", "F -0.316 0.702 -1.253", "O -0.521 -2.549 0.235", "O -0.287 -1.542 -2.064", "O -0.732 0.013 1.128", "H -0.707 2.698 -0.695", "H 1.276 2.481 2.357", "H 1.807 0.624 -0.810", "H 0.293 -2.961 0.566", "H -0.381 -2.084 -1.180", "H -1.072 -1.720 -2.612", "H -0.316 -0.508 -1.737", "H -0.874 -0.034 2.086", "H -0.566 -1.656 0.664"], "the products' complex": ["O 0.526 1.789 1.214", "Si 0.434 1.506 -0.391", "O 0.797 2.957 -1.044", "O -1.026 1.029 -0.919", "F 0.448 -0.576 2.631", "O 0.553 -1.933 0.642", "O 1.486 0.307 -0.831", "O -1.894 -1.543 -0.515", "H 0.496 1.016 1.817", "H 0.703 3.075 -2.001", "H -1.346 0.104 -0.780", "H -0.360 -1.945 0.259", "H 0.487 -1.199 1.809", "H 2.427 0.430 -0.629", "H 1.052 -1.353 0.027", "H -2.096 -2.039 -1.326", "H -2.686 -1.625 0.039"], "saddle 4": ["O 2.011 -0.291 -2.108", "Si 0.492 0.201 -1.665", "O 0.133 1.797 -1.421", "O -0.235 0.131 -3.185", "F 1.419 0.408 0.211", "O -0.429 -0.929 -0.833", "O 0.116 -0.925 1.717", "O -1.366 0.469 3.300", "H 2.630 -0.351 -1.366", "H 0.441 2.128 -0.565", "H -0.039 -0.660 -3.705", "H -1.157 -1.298 -1.355", "H -0.414 -1.193 0.919", "H -2.098 -0.051 3.670", "H -0.492 -0.373 2.329", "H 0.781 -0.277 1.209", "H -1.792 1.216 2.848"]}, "run_times": ["search by a learned potential (OrbMol-v2) plus a model of solvation, 2 runs (9 to 17 atoms): 269 to 803 s each on 16 vCPUs (AMD EPYC).", "convergence of saddles, with the descents to their ends, by B3LYP-D4 in C-PCM water, in PySCF, 4 runs (17 atoms): 318 to 1,021 s each on 4 vCPUs (AMD EPYC, Intel Xeon).", "relaxation of the lowest candidates by B3LYP-D4 in C-PCM water, in PySCF, 9 runs (2 to 17 atoms): 12 to 251 s each on 4 vCPUs (AMD EPYC).", "vibrations by B3LYP-D4 in C-PCM water, in PySCF, 8 runs (17 atoms): 168 to 256 s each on 16 vCPUs (AMD EPYC, Intel Xeon).", "def2-TZVPD single points in PySCF, in four functionals in SMD water, and in ωB97M-V also in C-PCM and a vacuum, 14 runs (2 to 17 atoms): 11 to 419 s each on 4 vCPUs (AMD EPYC, Intel Xeon).", "search by a learned potential (OrbMol-v2) plus a model of solvation, 4 runs (2 to 9 atoms): 10 to 208 s each on 4 vCPUs (AMD EPYC).", "vibrations by B3LYP-D4 in C-PCM water, in PySCF, 5 runs (2 to 9 atoms): 7 to 67 s each on 4 vCPUs (AMD EPYC, Intel Xeon)."]}